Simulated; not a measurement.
{"formula": "CuInSeS", "space_group": "Cc", "property": "spin–orbit splittings at the band edges", "method": {"name": "r²SCAN with spin–orbit coupling", "program": "dft", "known_error": "In our tests on 11 semiconductors with no atom heavier than tellurium, r²SCAN's split-off energies were typically 5% under the measured ones (in Carrier and Wei, arXiv:cond-mat/0403409), while its gaps are usually too narrow, and its spin splittings have had only one test against measurement (Sakano et al., arXiv:1205.3005)."}, "notes": ["The bands, and so the gap, were made self-consistent with spin–orbit coupling, with no atom moved.", "Coordinates of k are in the reciprocal axes of the conventional cell.", "The remaining notes are on the crystal's structure and ground state.", "r²SCAN puts Cu's and Ag's filled d levels too high, so such a compound's gap is typically 0.6 to 1.1 eV too narrow, and can close."], "caution": "Some of these results are doubtful; see the notes after them.", "values": {"r²SCAN_gap_without_the_coupling_eV": 0.25, "r²SCAN_gap_with_the_coupling_eV": 0.24, "valence_top_at": "near k = (0.02, 0, 0.01)", "conduction_bottom_at": "near k = (0, 0, 0.01)", "valence_spin_splitting_meV": 11, "valence_spin_splitting_coefficient_α_eV_Å": 0.57, "conduction_spin_splitting_meV": 6, "conduction_spin_splitting_coefficient_α_eV_Å": 0.62}, "measured": ["Measured on InCuSeS (alloy, I-42d): band gap 1.2 eV.", "Measured on CuInSSe (I-42d): band gap 1.25 eV (powder, diffuse reflectance)."], "structure": {"cell": {"a": 8.006, "b": 8.007, "c": 6.958, "beta": 125.06}, "sites": [["Cu", "4a", 0, 0.1088, 0], ["In", "4a", 0.0193, 0.3709, 0.4992], ["Se", "4a", 0.3713, 0.1419, 0.2489], ["S", "4a", 0.401, 0.3873, 0.7497]], "relaxed_in": "r²SCAN", "starting_structure": "a calculated one from the Open Quantum Materials Database"}, "ground_state": {"method": "r²SCAN", "program": "dft", "energy_above_hull_meV_per_atom": 2, "magnetic_order": "none"}, "notes_on_the_results": {"notes": ["r²SCAN's gap with the coupling, 0.24 eV, is well under HSE06's with spin–orbit coupling, 0.97, which can make the spin splittings many times too large.", "Without the coupling, neither edge is a threefold level that lies clear of the other bands, so no split-off energy is given.", "Spins at the valence edge: the band's two branches lie 11 meV apart. The edge lies 0.031 Å⁻¹ from Γ, where time reversal makes them meet, and 7.2 meV higher than the band there. Near Γ they part by 2αk, with a linear coefficient α of 0.57 eV Å roughly along [1 0 3], 0.40 along [0 1 0], and next to nothing at right angles to both. The spins mix Rashba's pattern with Dresselhaus's. Their component along any one axis makes up at most 60% of their squared length, with each direction of k weighted by its splitting squared. By the same measure, Rashba's pattern makes up 35%.", "Spins at the conduction edge: the band's two branches lie 6.2 meV apart. The edge lies 0.005 Å⁻¹ from Γ, where time reversal makes them meet, and 1.3 meV lower than the band there. Near Γ they part by 2αk, with a linear coefficient α of 0.62 eV Å roughly along [1 0 3], 0.54 along [0 1 0], and next to nothing at right angles to both. The spins circle round the point at right angles to k, in Rashba's pattern. Their component along any one axis makes up at most 57% of their squared length, with each direction of k weighted by its splitting squared. By the same measure, Rashba's pattern makes up 97%."]}, "run_times": {"this_property": ["r²SCAN+SOC single point with band energies (8 atoms, 75 k-points, with a search for the band edges over many further k-points): 33 s on 16 vCPUs (AMD EPYC)."]}}